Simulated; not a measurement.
{"formula": "Sr2AgCl6", "space_group": "P2_1/c", "property": "electric field gradients and quadrupole couplings", "method": {"name": "r²SCAN+rVV10", "program": "dft", "known_error": "In our tests on 74 crystals, none a known magnet or with a U, 83 quadrupole couplings lay typically 10% from the measured ones, but small ones can be far off, and in four salts with nearly degenerate d orbitals Fe's Mössbauer splittings were mostly 1.6 to 3 times too large."}, "notes": ["The gradients are for atoms at rest. Vzz is the tensor's principal value of largest size. A coupling is the size of eQVzz/h, for the isotope's tabulated quadrupole moment Q (Stone, IAEA, INDC(NDS)-0833, 2021). A site's number counts its element's sites in the structure's order.", "The gradients are those of the magnetic state, whose order, uneven filling of the orbitals or slight distortion can give a site a gradient or an asymmetry that the structure's symmetry forbids. Where it makes a site's atoms differ, the largest is given. An NQR line leaves out the hyperfine field of that order, which would split it.", "The remaining notes are on the crystal's structure and ground state.", "Without a U, the gap in r²SCAN+rVV10 of a compound with moments on an open d shell can be several times too narrow.", "r²SCAN+rVV10 can choose the wrong magnetic order, or give one to a crystal that really has none."], "caution": "Some of these results are doubtful; see the notes after them.", "values": {"sites": {"Ag": {"Vzz_1e21_V_per_m2": -9.16, "asymmetry": 0.19}, "Sr": {"Vzz_1e21_V_per_m2": -2.8, "asymmetry": 0.8, "isotope": "87Sr", "quadrupole_coupling_size_MHz": 20.7, "highest_NQR_line_MHz": 3.26}, "Cl1": {"Vzz_1e21_V_per_m2": 12.4, "asymmetry": 0.25, "Vzz_axis": "towards a neighbouring Ag", "isotope": "35Cl", "quadrupole_coupling_size_MHz": 24.6, "highest_NQR_line_MHz": 12.4}, "Cl2": {"Vzz_1e21_V_per_m2": -4.41, "asymmetry": 0.36, "Vzz_axis": "at 69° to its shortest bond (to Ag)", "isotope": "35Cl", "quadrupole_coupling_size_MHz": 8.7, "highest_NQR_line_MHz": 4.44}, "Cl3": {"Vzz_1e21_V_per_m2": 9.64, "asymmetry": 0.14, "Vzz_axis": "towards a neighbouring Ag", "isotope": "35Cl", "quadrupole_coupling_size_MHz": 19.0, "highest_NQR_line_MHz": 9.55}}}, "structure": {"cell": {"a": 6.32, "b": 7.904, "c": 11.027, "beta": 124.39}, "sites": [["Ag", "2a", 0, 0, 0], ["Sr", "4e", 0.2894, 0.1192, 0.7402], ["Cl", "4e", 0.1404, 0.0284, 0.2556], ["Cl", "4e", 0.224, 0.6737, 0.0586], ["Cl", "4e", 0.3884, 0.161, 0.0538]], "relaxed_in": "r²SCAN+rVV10", "starting_structure": "a calculated one from the Alexandria database"}, "ground_state": {"method": "r²SCAN+rVV10", "program": "dft", "energy_above_hull_meV_per_atom": 14, "magnetic_order": "ferromagnetic", "kind_of_order_is_decided_in_this_method": false}, "notes_on_the_results": {"notes": ["By Löwdin's projections, Cl1's p orbital along the axis of Vzz holds 1.69 electrons, and the two across it 1.87 each on average; Cl2's p orbital along the axis of Vzz holds 1.88 electrons, and the two across it 1.83 each on average; Cl3's p orbital along the axis of Vzz holds 1.72 electrons, and the two across it 1.86 each on average. These counts move charge from anions to cations, so they compare only between sites with like neighbours, and to about 0.03 electron. In our tests an imbalance of under 0.2 electron followed the gradient poorly.", "Where the asymmetry is near 1, Vzz's sign and axis say little.", "The remaining notes are on the crystal's structure and ground state.", "The magnetic order is undecided, since the lowest states are too close to rank with confidence.", "The gap depends on the order: in r²SCAN+rVV10 and on the same k-points, another state, with opposed spins and no net moment, has a gap that is 0.07 eV wider."]}, "run_times": {"this_property": ["r²SCAN+rVV10 single point with electric field gradients (18 atoms, 80 k-points, spin-polarised): 49 s on 16 vCPUs (Intel Xeon).", "r²SCAN+rVV10 single point (18 atoms, 80 k-points, spin-polarised): 51 s on 16 vCPUs (Intel Xeon).", "Together these used 27 vCPU-minutes."]}}